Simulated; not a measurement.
{"material": "amorphous B₅₃Si₄₇ oxide", "nominal_atomic_percent": {"B": 19.38, "O": 63.44, "Si": 17.18}, "how_its_cells_were_made": "The learned potential PET-MAD-S 1.6 cooled 6 melts of about 101 atoms (starting temperature 4000 to 4500 K) at 110 to 120 K/ps, with its pressure corrected to DFT's, to 45% of their starting temperature, and then to 300 K in a few ps. VASP, in r²SCAN+rVV10 without spin, then relaxed each glass's atoms and volume at 0 K. Springs kept the hot anions from pairing. So fast a quench leaves more disorder than a real glass has, and the composition may really crystallise or unmix.", "cell": "Number 6 of 6. One cell's values scatter about the glass's.", "atoms_in_the_cell": {"B": 20, "O": 64, "Si": 17}, "structure": {"method": "A learned potential's quench, last relaxed in r²SCAN+rVV10 by our DFT code.", "cubic_cell_side_angstrom": 11.244, "positions_angstrom": {"B": [[10.25, 5.12, 5.32], [0.14, 0.5, 5.99], [10.48, 1.57, 0.16], [4.3, 11.09, 4.91], [2.72, 0.54, 10.81], [5.07, 0.88, 10.5], [6.46, 0.22, 3.98], [6.6, 8.13, 0.12], [8.78, 10.5, 8.33], [9.77, 3.75, 0.99], [5.89, 9.3, 4.72], [6.72, 2.6, 6.0], [6.72, 2.46, 3.57], [3.85, 9.3, 7.78], [5.03, 7.08, 4.53], [1.81, 0.7, 2.58], [2.89, 2.36, 1.27], [2.89, 9.77, 2.6], [0.59, 10.69, 0.2], [4.14, 4.76, 8.95]], "O": [[6.22, 3.79, 11.18], [1.64, 10.98, 10.62], [3.95, 0.09, 10.44], [9.28, 0.51, 8.44], [2.81, 11.08, 2.17], [10.37, 1.34, 5.62], [0.24, 7.62, 7.58], [3.86, 9.0, 2.06], [4.36, 3.44, 9.06], [3.35, 5.4, 9.85], [8.79, 4.34, 0.25], [4.64, 6.78, 3.27], [6.72, 7.68, 8.46], [0.78, 6.53, 2.72], [5.72, 2.49, 6.91], [10.82, 8.75, 3.64], [9.61, 3.92, 5.21], [10.61, 2.0, 10.1], [3.15, 0.37, 5.39], [6.42, 3.03, 2.38], [9.98, 2.91, 7.71], [5.57, 1.3, 0.46], [3.99, 3.16, 1.42], [5.98, 9.06, 10.55], [6.45, 3.1, 4.74], [4.67, 5.45, 7.9], [11.1, 5.29, 6.39], [7.46, 5.22, 9.38], [2.28, 5.93, 7.08], [7.64, 7.37, 10.88], [9.24, 7.02, 8.75], [0.28, 10.49, 5.43], [9.55, 9.5, 7.75], [6.08, 7.97, 4.71], [3.97, 6.67, 0.76], [9.93, 2.39, 1.09], [5.64, 1.27, 9.32], [2.07, 9.34, 3.6], [6.16, 7.92, 1.39], [10.08, 6.15, 4.41], [8.11, 2.67, 9.58], [10.64, 4.53, 1.68], [1.08, 0.88, 6.92], [5.07, 9.82, 8.15], [3.72, 7.96, 7.72], [0.66, 0.2, 3.12], [1.93, 7.55, 10.6], [7.3, 1.19, 3.58], [4.66, 9.78, 5.17], [1.09, 7.27, 5.18], [0.58, 9.43, 0.79], [3.48, 1.41, 7.77], [7.53, 10.23, 8.78], [7.97, 2.17, 6.31], [6.84, 10.18, 4.27], [4.39, 6.51, 5.57], [10.9, 8.78, 9.81], [1.7, 5.27, 0.63], [2.58, 1.82, 0.05], [10.85, 0.31, 0.53], [2.79, 10.11, 7.53], [10.89, 6.92, 0.44], [2.05, 2.03, 2.33], [5.14, 0.61, 4.15]], "Si": [[0.48, 8.15, 11.04], [0.35, 5.78, 1.37], [10.28, 8.23, 8.43], [7.77, 6.8, 9.36], [0.87, 6.53, 6.59], [5.55, 2.83, 1.05], [9.47, 2.02, 8.96], [9.53, 2.61, 6.18], [6.32, 9.19, 8.95], [2.61, 0.36, 6.94], [7.64, 3.98, 10.41], [2.75, 6.22, 11.07], [0.02, 7.21, 3.97], [3.79, 6.51, 7.05], [4.65, 7.6, 1.88], [0.6, 10.0, 3.93], [4.84, 2.15, 8.21]]}}, "density": {"method": "The volume that VASP's r²SCAN+rVV10 gave after the learned potential's quench.", "known_error": "It was 4% from the measured density (root mean square) in 45 oxide glasses and dense films.", "g_per_cm3": 2.01}, "thermal_conductivity": {"method": "Calculated by the harmonic theory of Allen and Feldman, in r²SCAN+rVV10 without spin, by our plane-wave PAW DFT code. That relaxed the cell's atoms again at its volume, to 0.003 eV/Å, and found its force constants by perturbation theory, at 500 eV and Γ. They were interpolated to 4×4×4 wavevectors, with the long-ranged forces of the Born charges. A mode's diffusivity sums its couplings to the others by the heat flux, and we gave that sum's delta function a Gaussian's standard deviation of 1.8 meV, which is four spacings of the lower half of the modes. The modes have Bose–Einstein statistics, and the structure is frozen at every temperature. Anharmonicity, the long free paths of sound waves, any electrons' heat and a film's interfaces are left out.", "known_error": "It usually reads low, and it failed its check on films. For about 55 bulk oxide glasses at room temperature, it gave a median 0.8 of the measured value, and 0.65 to 1.1 for eight in ten. About a quarter of those were measured as diffusivities, which we multiplied by our own heat capacities. For 19 oxide and nitride films the median was 0.8 too, but that range was 0.5 to 1.6, and it predicted the changes between one laboratory's films no better than assuming none. In–Zn and In–Ga–Zn oxides read 0.45 to 0.75, and no oxide of Hf or Zr could be checked. Other temperatures are nearly unchecked, and the cold values can be much lower still, as Si₃N₄'s was at 100 K.", "cautions": ["Some of these results are doubtful; see the notes after them."], "at_300_k_w_per_m_k": 0.678, "along_x_y_and_z_at_300_k_w_per_m_k": [0.607, 0.705, 0.721], "by_temperature_w_per_m_k": {"100 K": 0.349, "150 K": 0.467, "200 K": 0.555, "250 K": 0.623, "300 K": 0.678, "400 K": 0.759, "500 K": 0.816, "600 K": 0.856}, "notes_on_the_results": {"cautions": ["In this cell, some interpolated modes away from Γ are imaginary, and are left out."]}}, "dielectric_response": {"method": "Perturbation theory in r²SCAN+rVV10 by our DFT code, on a shifted 2×2×2 mesh, with the ions' part from the harmonic modes at Γ. One soft mode can dominate that part in a cell.", "known_error": "These weren't themselves checked against measurements. In 356 oxide cells both constants were a median 2% above those of a method in VASP, whose static constant erred by about 25% against measured oxides. That one was 1.6 to 1.8 times too high for five of nine films with much La or Zr, and only 0.4 to 0.6 of the four highest measured constants, those of Nb₂O₅, SrTa₂O₆, LaLuO₃ and a bismuth borate.", "electronic_dielectric_constant": 2.11, "static_dielectric_constant": 3.43, "mean_born_charges_e": {"B": 2.16, "O": -1.53, "Si": 3.22}}, "run_times": ["r²SCAN+rVV10 relaxation, perturbation theory with a field and Allen–Feldman sums in our DFT code (101 atoms): 447 s on 16 vCPUs (AMD EPYC)."]}